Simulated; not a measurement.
{"formula": "La2ScSi2", "space_group": "Immm", "property": "altermagnetism and spin splitting", "method": {"name": "r²SCAN", "program": "dft", "known_error": "Its classing of a given order agreed with a second analysis for all 137 antiferromagnets in our tests, so it is as sure as the calculated order and structure."}, "notes": ["The remaining notes are on the crystal's structure and ground state.", "r²SCAN can give a metal moments that are too large, or that the real one lacks, and can choose the wrong order."], "caution": "The crystal's structure or ground state is in some doubt; see the notes after the results.", "values": {"is_altermagnet": false, "largest_spin_moment_within_a_sphere_μB": 0.31}, "structure": {"cell": {"a": 4.315, "b": 6.142, "c": 9.728}, "sites": [["La", "4i", 0, 0, 0.2952], ["Sc", "2b", 0, 0.5, 0.5], ["Si", "4g", 0, 0.2931, 0]], "relaxed_in": "r²SCAN", "starting_structure": "a calculated one from the Alexandria database"}, "ground_state": {"method": "r²SCAN", "program": "dft", "energy_above_hull_meV_per_atom": 29, "magnetic_order": "antiferromagnetic"}, "notes_on_the_results": {"notes": ["In the calculated order, spins are parallel out to 4.31 Å, and opposed in 3/5 of the Sc–Sc pairs at 6.14 Å and in all at 7.51 Å. The real crystal's pattern can be another.", "It isn't an altermagnet, since a translation takes one spin's atoms to the other's, which makes the two spins' bands the same at every k-point. None of the orders that were searched is one.", "The remaining notes are on the crystal's structure and ground state.", "Another structure of this formula, one from the Materials Project in space group P4/mbm, lies 13 meV per atom below the crystal.", "In its magnetic order, a distortion shifts atoms by up to 0.01 Å, which is averaged out in the structure that is given."]}}